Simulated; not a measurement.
{"formula": "Cs2ReClF6", "space_group": "C2/m", "property": "electric field gradients and quadrupole couplings", "method": {"name": "r²SCAN", "program": "dft", "known_error": "In our tests on 74 crystals, none a known magnet or with a U, 83 quadrupole couplings lay typically 10% from the measured ones, but small ones can be far off, and in four salts with nearly degenerate d orbitals Fe's Mössbauer splittings were mostly 1.6 to 3 times too large."}, "notes": ["The gradients are for atoms at rest. Vzz is the tensor's principal value of largest size. A coupling is the size of eQVzz/h, for the isotope's tabulated quadrupole moment Q (Stone, IAEA, INDC(NDS)-0833, 2021). A site's number counts its element's sites in the structure's order. The gradients are calculated with harder PAW data than usual, which can change the gradients at elements other than Re by about a tenth.", "Spin–orbit coupling is left out, which can move the gradients at and beside Re. In our tests it moved some heavy elements' by next to nothing, and Bi's in Bi₂Se₃ by over half.", "The gradients are those of the magnetic state, whose order, uneven filling of the orbitals or slight distortion can give a site a gradient or an asymmetry that the structure's symmetry forbids. Where it makes a site's atoms differ, the largest is given. An NQR line leaves out the hyperfine field of that order, which would split it.", "The remaining notes are on the crystal's structure and ground state.", "The magnetic orders were compared without spin–orbit coupling, which is strong on Re, and can change which is lowest.", "r²SCAN can choose the wrong magnetic order, or give one to a crystal that really has none."], "caution": "Some of these results are doubtful; see the notes after them.", "structure": {"cell": {"a": 10.552, "b": 5.514, "c": 8.208, "beta": 111.33}, "sites": [["Cs", "4i", 0.2166, 0, 0.6736], ["Re", "2a", 0, 0, 0], ["Cl", "2d", 0, 0.5, 0.5], ["F", "4i", 0.1108, 0, 0.2474], ["F", "8j", 0.1118, 0.2398, 0.9629]], "relaxed_in": "r²SCAN", "starting_structure": "a calculated one from the Alexandria database"}, "values": {"sites": {"Cs": {"Vzz_1e21_V_per_m2": -3.28, "asymmetry": 0.73, "isotope": "133Cs", "quadrupole_coupling_size_MHz": 0.272, "highest_NQR_line_MHz": 0.055}, "Re": {"Vzz_1e21_V_per_m2": -26.2, "asymmetry": 0.06, "Vzz_axis": "towards a neighbouring F", "isotope": "187Re", "quadrupole_coupling_size_MHz": 1227, "highest_NQR_line_MHz": 368}, "Cl": {"Vzz_1e21_V_per_m2": -1.83, "asymmetry": 0.43, "isotope": "35Cl", "quadrupole_coupling_size_MHz": 3.61, "highest_NQR_line_MHz": 1.86}, "F1": {"Vzz_1e21_V_per_m2": 11.8, "asymmetry": 0.01}, "F2": {"Vzz_1e21_V_per_m2": 8.12, "asymmetry": 0.96}}}, "ground_state": {"method": "r²SCAN", "program": "dft", "energy_above_hull_meV_per_atom": 44, "magnetic_order": "ferromagnetic", "kind_of_order_is_decided_in_this_method": false}, "notes_on_the_results": {"notes": ["By Löwdin's projections, Re's d orbitals hold 4.44 electrons, and dxy + dx²−y² − (dxz + dyz)/2 − dz² is −0.59, with z along the axis of Vzz. These counts move charge from anions to cations, so they compare only between sites with like neighbours, and to about 0.03 electron. A positive imbalance makes Vzz more positive, but uneven p orbitals, which aren't counted, often outweigh it.", "Where the asymmetry is near 1, Vzz's sign and axis say little.", "The remaining notes are on the crystal's structure and ground state.", "The magnetic order is undecided, since the lowest states are too close to rank with confidence.", "Without a U, the gap in r²SCAN of a compound with moments on an open d shell can be several times too narrow."]}, "run_times": {"this_property": ["r²SCAN single point with electric field gradients (10 atoms, 196 k-points, spin-polarised, 800 eV cutoff): 56 s on 16 vCPUs (Intel Xeon).", "r²SCAN single point (10 atoms, 196 k-points, spin-polarised): 51 s on 16 vCPUs (Intel Xeon).", "Together these used 29 vCPU-minutes."]}}